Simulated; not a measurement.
{"formula": "FeSn2V3(PO4)6", "space_group": "P1", "property": "band gap and magnetic moments under pressure", "method": {"name": "r²SCAN+U (U = 2.5 eV on Fe and 1 eV on V), from cells of slightly less and more volume with the shape and atoms relaxed, at 0 K", "program": "dft", "known_error": "In our tests of r²SCAN on nine mostly stiff crystals without moments, the gap's dE/d ln V was on average 1.0 eV from the measured one and its dE/dP 7 meV per GPa, though a soft crystal's error per GPa can be many times that, and those tests say nothing of a magnet's slopes."}, "notes": ["The slopes leave out spin–orbit coupling, which can change them.", "The remaining notes are on the crystal's structure and ground state.", "In our tests on oxides, the gap in r²SCAN with a U missed measured ones by 0.5 eV on average, and was about as often too wide as too narrow.", "r²SCAN+U can choose the wrong magnetic order, or give one to a crystal that really has none.", "With a U, an order of the d orbitals can distort a crystal far more than it really does."], "caution": "Some of these results are doubtful; see the notes after them.", "structure": {"cell": {"a": 8.33, "b": 8.334, "c": 9.069, "alpha": 90.2, "beta": 117.15, "gamma": 119.87}, "sites": [["Fe", "1a", 0, 0, 0], ["Sn", "1a", 0.2653, 0.1308, 0.4091], ["Sn", "1a", 0.3366, 0.6699, 0.0248], ["V", "1a", 0.0205, 0.5119, 0.5404], ["V", "1a", 0.6141, 0.3041, 0.9201], ["V", "1a", 0.6256, 0.8187, 0.4313], ["P", "1a", 0.0986, 0.4122, 0.2281], ["P", "1a", 0.1069, 0.2003, 0.725], ["P", "1a", 0.528, 0.906, 0.729], ["P", "1a", 0.533, 0.1259, 0.2285], ["P", "1a", 0.811, 0.6877, 0.2231], ["P", "1a", 0.8127, 0.6199, 0.726], ["O", "1a", 0.0591, 0.1803, 0.8715], ["O", "1a", 0.0688, 0.2121, 0.2037], ["O", "1a", 0.1037, 0.4581, 0.3939], ["O", "1a", 0.1455, 0.3939, 0.6937], ["O", "1a", 0.2998, 0.7547, 0.6882], ["O", "1a", 0.3103, 0.2029, 0.779], ["O", "1a", 0.3211, 0.5682, 0.2525], ["O", "1a", 0.3345, 0.1282, 0.2005], ["O", "1a", 0.4835, 0.9217, 0.2423], ["O", "1a", 0.541, 0.9059, 0.568], ["O", "1a", 0.5573, 0.1484, 0.0734], ["O", "1a", 0.5786, 0.1089, 0.7939], ["O", "1a", 0.6619, 0.4582, 0.7693], ["O", "1a", 0.6619, 0.5105, 0.0639], ["O", "1a", 0.665, 0.7453, 0.2329], ["O", "1a", 0.6732, 0.652, 0.5667], ["O", "1a", 0.6908, 0.88, 0.8792], ["O", "1a", 0.7305, 0.2734, 0.4004], ["O", "1a", 0.922, 0.0349, 0.5541], ["O", "1a", 0.9288, 0.4168, 0.0673], ["O", "1a", 0.9298, 0.6578, 0.3933], ["O", "1a", 0.9313, 0.5513, 0.6797], ["O", "1a", 0.9851, 0.8598, 0.1987], ["O", "1a", 0.9942, 0.8028, 0.8824]], "relaxed_in": "r²SCAN+U (U = 2.5 eV on Fe and 1 eV on V)", "starting_structure": "a calculated one from the Materials Project"}, "values": {"gap_slope_with_pressure_meV_per_GPa": null, "gap_slope_with_log_volume_eV": null, "least_direct_gap_slope_with_log_volume_eV": 2.45, "log_moment_slope_with_log_volume": 0.06, "hydrostatic_bulk_modulus_GPa": 45.8}, "ground_state": {"method": "r²SCAN+U", "program": "dft", "energy_above_hull_meV_per_atom": 58, "band_gap_eV": 0.8, "band_gap_with_spin_orbit_eV": 0.8, "magnetic_order": "antiferromagnetic"}, "notes_on_the_results": {"notes": ["With 2% less and more volume (steps of 0.02 in ln V), and the shape and atoms relaxed, in the same magnetic order, the pressure changes by +0.92 and −0.91 GPa, which is a bulk modulus of 45.8 GPa. Each 1% of volume changes a by 0.46%, b by 0.45% and c by 0.21%, and the angles too.", "The r²SCAN+U gap changes by −47 meV when squeezed and by +57 meV when stretched. Those make no single slope. The squeezed side alone gives a dE/d ln V of 2.37 eV and the stretched side 2.83, and neither counts as a result.", "The least direct gap changes by −45 meV when squeezed and by +53 meV when stretched, so its dE/d ln V is 2.45 eV and its dE/dP is −53.5 meV per GPa.", "The integral of the spin density's size, which is 0.26 μB per atom, changes by −0.12% when squeezed and by +0.13% when stretched, so d ln m/d ln V is 0.06.", "The remaining notes are on the crystal's structure and ground state.", "The crystal's relaxation began in space group R3 with 36 atoms in the primitive cell, and didn't keep that symmetry."]}, "run_times": {"this_property": ["r²SCAN+U relaxation in a fixed cell, 9 runs (72 atoms, 48 k-points, spin-polarised): from 12 min (9 steps) to 22 min (7 steps) on 16 vCPUs (AMD EPYC), summing to 2.8 h.", "r²SCAN+U single point with band energies, 3 runs (72 atoms, 48 k-points, bands at 48 k-points, spin-polarised): 3.8 to 5.0 min each on 16 vCPUs (AMD EPYC), summing to 13 min.", "Together these used 48 vCPU-hours."]}}